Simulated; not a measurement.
{"formula": "In(SeO3)(OH)", "space_group": "P-1", "property": "point defect", "of": {"defect": "Cl on O's site", "site": ["O", "2i", 0.3549, 0.8826, 0.3148]}, "method": {"name": "DD-RSH-CAM supercell at one k-point, with the atoms held where r²SCAN left them after a search in PBEsol, and corrected for its size", "program": "VASP 6.6.1, with our DFT code for the band gap and the permittivities, and pydefect 0.10.1 for the correction", "known_error": "Seventeen donors' levels were 0.19 eV from measured ones on average, but the six deeper than 0.1 eV were 0.4 off and the worst 1.7."}, "notes": ["Only the nearest neighbours are listed, so longer bonds may be left out.", "In our tests on nine oxides of Zn, Cd or main-group metals, DD-RSH-CAM's gap was always wider than the measured one, by 0.7 eV on average. So this gap may be too wide, and levels may lie nearer one edge or both than is given.", "The remaining notes are on the crystal's structure and ground state.", "The gap in r²SCAN is typically 20 to 30% too narrow, by our tests."], "caution": "Some of these results are doubtful; see the notes after them.", "structure": {"cell": {"a": 5.686, "b": 8.051, "c": 8.171, "alpha": 87.96, "beta": 79.69, "gamma": 83.1}, "sites": [["In", "2i", 0.1075, 0.0211, 0.1857], ["In", "2i", 0.308, 0.6853, 0.4862], ["H", "2i", 0.1564, 0.2393, 0.3918], ["H", "2i", 0.4873, 0.0792, 0.6972], ["Se", "2i", 0.102, 0.3596, 0.765], ["Se", "2i", 0.4285, 0.7297, 0.8817], ["O", "2i", 0.0082, 0.2146, 0.3598], ["O", "2i", 0.1432, 0.1565, 0.7074], ["O", "2i", 0.151, 0.5647, 0.3056], ["O", "2i", 0.1677, 0.8656, 0.959], ["O", "2i", 0.3269, 0.4367, 0.615], ["O", "2i", 0.3549, 0.8826, 0.3148], ["O", "2i", 0.36, 0.1806, 0.0469], ["O", "2i", 0.4737, 0.7852, 0.678]], "relaxed_in": "r²SCAN", "starting_structure": "a calculated one from the Materials Project"}, "values": {"host_band_gap_eV": 6.89, "stable_charges": [1, -1], "transition_levels": [{"charges": "+1/-1", "above_valence_band_eV": 4.46, "below_conduction_band_eV": 2.42}]}, "ground_state": {"method": "r²SCAN", "program": "our DFT code", "energy_above_hull_meV_per_atom": 0, "magnetic_order": "none"}, "notes_on_the_results": {"notes": ["Charges from +1 to −1 were calculated, in a supercell of 84 atoms whose images lie 10.4 Å apart. There, at one mean-value k-point, away from Γ, VASP relaxed 13 defect structures with PBEsol, and then, with r²SCAN, the best at each charge that the defect held. A relaxation stops, often at its first step in the second functional, once it is predicted to gain under 4 meV more in the first or 8 meV in the second, and that gain is counted. One that runs out of steps may have up to 50 meV left. The size correction (after Kumagai and Oba) uses a static permittivity of 6.8 to 9.3 by axis. Of three sites it is on the one that is lowest at a charge of +1, by 0.09 and 0.31 eV in PBEsol. Its other charges were started only there, and on another site its levels may differ. Of the eight sites that O has, only three were calculated.", "VASP then ran DD-RSH-CAM on three of the defect's structures and on the perfect cell, with the atoms held. Those are the states that were stable in r²SCAN or might become so, and the hybrid hasn't tested any other charge. The valence-band top is the perfect cell's highest level, moved by r²SCAN's step from its k-point to the true top, and the gap of 6.9 eV is DD-RSH-CAM's by our DFT code. DD-RSH-CAM's share of exact exchange falls from 100% at short range to 31% at long range, which is the inverse of the crystal's electronic permittivity, and is half way between at 0.4 Å.", "As the Fermi level rises through the gap, the defect's charge goes from +1 to −1. (+1/−1) lies 4.46 eV above the valence-band top and 2.42 eV below the conduction-band bottom. It takes more than one electron at once (negative U), and there the charge 0 lies 0.13 eV higher.", "Counting from the valence-band top, the study from r²SCAN's energies, in HSE06's gap of 5.2 eV, has (+1/0) at 3.15 eV; (0/−1) at 3.21 eV. That puts (+1/0) 2.02 eV and (0/−1) 1.95 eV below HSE06's conduction-band bottom.", "At a charge of +1, it has 1 H at 1.88 Å and 2 In at 2.47 to 2.53 Å, where O had 1 H at 0.97 Å and 2 In at 2.09 Å, and lies 0.7 Å off the site, and one H atom has moved 1.1 Å away from the defect's site. At a charge of −1, it has 1 H at 2.37 Å and 2 In at 2.47 to 2.53 Å, where O had 1 H at 0.97 Å and 2 In at 2.09 Å, and lies 0.5 Å off the site, and one H atom has moved 2.0 Å away from the defect's site.", "At a charge of 0, DD-RSH-CAM leaves a force of 1.9 eV/Å, net of any in the perfect cell, on an atom of a localised state that misses being stable by 0.13 eV, so that state might gain up to some tenths of an eV by relaxing.", "At a charge of −1 at least one starting structure didn't settle, or rearranged the whole cell, and is left out.", "The remaining notes are on the crystal's structure and ground state.", "Learned potentials relaxed some other structures of this formula and put them higher, and DFT didn't calculate them, so one may still be lower."]}, "run_times": {"this_property": ["Our DFT code, r²SCAN DFPT permittivity and Born charges with their ground state (28 atoms, 32 k-points, further k-points of its own for the field's response): 17 s on 16 vCPUs (AMD EPYC).", "Our DFT code, RPA@r²SCAN dielectric matrix at one q-point with its ground state (28 atoms, 2 k-points, 1,524 empty bands, 150 eV screening cutoff): 74 s on 16 vCPUs (Intel Xeon).", "Our DFT code, DD-RSH-CAM single point (28 atoms, 18 k-points): 95 s on 16 vCPUs (AMD EPYC).", "Our DFT code, r²SCAN single point (28 atoms, 32 k-points): 9 s on 16 vCPUs (AMD EPYC).", "Our DFT code, HSE06 single point (28 atoms, 18 k-points): 1.7 min on 16 vCPUs (AMD EPYC).", "Our DFT code, r²SCAN single point with band energies (28 atoms, 60 k-points, bands at 4 k-points): 10 s on 16 vCPUs (AMD EPYC).", "Our DFT code, r²SCAN DFPT Γ-point phonons, permittivity and Born charges with their ground state (28 atoms, 32 k-points, further k-points of its own for the field's response): 90 s on 16 vCPUs (AMD EPYC).", "pydefect, finite-size charge corrections, 14 runs: 2 to 3 s each on 4 vCPUs, summing to 36 s.", "Its runs, timed or not, include those on the perfect crystal, and the semilocal search for the defect's structures."]}}